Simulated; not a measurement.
{"formula": "In2Te3", "space_group": "Imm2", "property": "an insulator's quasiparticle gap, as photoemission measures it", "method": {"name": "G₀W₀, starting from the crystal as relaxed in r²SCAN+rVV10", "program": "dft", "settings": {"start": "HSE06"}, "as_run": ["G₀W₀ from HSE06, by the DFT code, on the structure that r²SCAN+rVV10 relaxed in the DFT code, with the screening's full dependence on frequency and without spin–orbit coupling or phonons."], "by_quantity": ["band gap, least direct gap: G₀W₀ from HSE06"], "in_general": "One step of many-body perturbation theory corrects a starting functional's band edges for screened exchange and correlation. Excitons, phonons and spin–orbit coupling, which usually lower absorption edges, are left out. Started from r²SCAN it averaged 0.1 eV above 24 simple solids' measured gaps, and started from HSE06 0.3, scattering by 0.2. From r²SCAN, shallow filled d levels left gaps too narrow, by 1.4 eV in CuCl and 0.5 in ZnO, probably partly because our basis is incomplete. The DFT code calculates the quasiparticle levels. Our own scripts extrapolate them in plane waves and k-points, interpolate the corrections onto the crystal's denser bands, and for heavy atoms may estimate spin–orbit coupling from its effect in r²SCAN.", "caveats": ["The real crystal is zinc blende with a third of its In sites empty, at random or in a large superstructure. This is a small ordered model of it, in Imm2."]}, "notes": ["G₀W₀ from HSE06, by the DFT code, on the structure that r²SCAN+rVV10 relaxed in the DFT code, with the screening's full dependence on frequency and without spin–orbit coupling or phonons."], "structure": {"cell": {"a": 4.377, "b": 13.18, "c": 6.246}, "sites": [["In", "4d", 0, 0.16, 0], ["Te", "2a", 0, 0, 0.2784], ["Te", "4d", 0, 0.3502, 0.2086]], "relaxed_in": "r²SCAN+rVV10", "starting_structure": "a calculated one from the Materials Project"}, "values": {"band_gap_by_G₀W₀_from_HSE06_in_eV": 1.25, "least_direct_gap_by_G₀W₀_from_HSE06_in_eV": 1.3, "excess_of_the_least_direct_gap_over_the_band_gap_by_G₀W₀_from_HSE06_in_eV": 0.04}, "notes_on_the_results": {"notes": ["Band gap by G₀W₀: 1.25 eV, indirect, from the zone-boundary point k = (0, 1, 0) to Γ. The least direct gap is 1.30 eV, at Γ. Other k-points, in another valley or along a flat band, lie so near an edge in energy that whether the gap is direct is too close to tell. Taken at face value, the valence band is 0.04 eV lower at Γ than at the zone-boundary point k = (0, 1, 0). Here k is in the reciprocal axes of the conventional cell.", "In HSE06, G₀W₀'s two edge states lie 0.93 eV apart. With bare exact exchange in place of HSE06's exchange and correlation they would lie 5.9 eV apart, so screening takes back 4.7 eV. The quasiparticles' weights Z are 0.77 at the top and 0.80 at the bottom.", "Convergence: 72 k-points, with the screening and the empty bands cut off at 100 eV, give an unconverged 1.24 eV. Extrapolating the mesh, from 32 and 72 points, changes that by +0.01 eV. Extrapolating the basis, by runs with harder PAW files and cutoffs of up to 260 eV on a coarser mesh, from r²SCAN, and by a remainder that is fitted to higher cutoffs in small cells, changes it by +0.01 eV. The numerical error is about ±0.05 eV, mostly from the basis.", "Spin–orbit coupling narrows r²SCAN's gap by 0.03 eV."], "on_the_method": {"caveats": ["The numerical error is about ±0.05 eV, mostly from the basis."], "uncertainty_of_the_calculation": {"band gap": "0.05 eV"}}}, "run_times": {"this_calculation": ["G₀W₀@HSE06 quasiparticle energies with their ground state (5 atoms, 32 k-points, 446 bands, 100 eV screening cutoff): 9.9 min on 4 vCPUs (Intel Xeon).", "G₀W₀@HSE06 quasiparticle energies with their ground state (5 atoms, 72 k-points, 446 bands, 100 eV screening cutoff): 10 min on 16 vCPUs (Intel Xeon).", "G₀W₀@r²SCAN quasiparticle energies with their ground state, 4 runs (5 atoms, 4 k-points): from 51 s (446 bands, 100 eV screening cutoff) to 16 min (1,760 bands, 260 eV screening cutoff) on 4 vCPUs (Intel Xeon), summing to 23 min.", "r²SCAN+rVV10 single point with band energies (5 atoms, 135 k-points, bands at 21 k-points): 24 s on 4 vCPUs (Intel Xeon).", "r²SCAN single point, 2 runs (5 atoms): 7 s (192 k-points) and 11 s (48 k-points) on 4 vCPUs.", "r²SCAN single point with band energies, 3 runs (5 atoms, 135 k-points): from 7 s (bands at 2 k-points) to 29 s (bands at 110 k-points) on 4 vCPUs, summing to 46 s.", "r²SCAN+SOC single point with band energies (5 atoms, 72 k-points, with a search for the band edges over many further k-points): 2.0 min on 16 vCPUs (Intel Xeon).", "Together these used 5.6 vCPU-hours."]}}